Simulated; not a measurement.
{"formula": "MgSb2O4", "space_group": "P4_2/mbc", "property": "vacancy", "of": {"defect": "Mg vacancy", "ends_as": "Sb on Mg's site beside a vacancy of Sb", "charge": 0}, "method": {"name": "r²SCAN supercell, relaxed in a fixed cell", "program": "dft", "known_error": "In 25 pure metals the vacancy's energy was 0.3 eV from the measured one on average and up to 1.1 eV off, and five vacancies other than O's in compounds with a gap were 0.2 to 1.1 eV too low; no alloy or metallic compound was checked, and of magnetic compounds only two oxides, whose O vacancies were 0.3 and 0.9 eV too high."}, "notes": ["It is in a supercell of 84 atoms that repeats every 10.4 Å.", "In the compound the chemical potential of Mg is at most its element's, and wherever it is lower, the vacancy costs less by as much.", "Only the neutral defect was calculated, though in a crystal with a gap a charged one may cost less.", "The values leave out spin–orbit coupling.", "The remaining notes are on the crystal's structure and ground state.", "The gap in r²SCAN is typically 20 to 30% too narrow, by our tests."], "values": {"formation_energy_with_its_atom_put_in_its_element_eV": 6.53, "the_same_with_no_atom_moved_eV": 10.19, "element_as": "hcp Mg (space group P6_3/mmc)", "change_of_net_moment_muB": 0.0}, "structure": {"cell": {"a": 8.506, "c": 5.957}, "sites": [["Mg", "4d", 0, 0.5, 0.25], ["Sb", "8h", 0.1651, 0.1751, 0], ["O", "8g", 0.1773, 0.6773, 0.25], ["O", "8h", 0.1341, 0.4002, 0]], "relaxed_in": "r²SCAN", "starting_structure": "a calculated one from the Materials Project"}, "ground_state": {"method": "r²SCAN", "program": "dft", "energy_above_hull_meV_per_atom": 0, "magnetic_order": "none"}, "notes_on_the_results": {"notes": ["Relaxing moves the nearest atoms: 6 O by 0.02 to 0.16 Å inwards. One Sb atom moves into the empty site and leaves its own, so the defect is an antisite beside a vacancy of Sb. The distances that shorten by 0.4 Å or more, to under 3.6 Å, are 1 O–Sb from 5.40 to 1.99 Å, 1 O–Sb from 3.44 to 1.99 Å, 1 O–Sb from 4.52 to 2.02 Å, 1 O–Sb from 4.42 to 2.03 Å, 2 O–Sb from 3.50 to 2.14 Å, 1 Mg–Sb from 3.44 to 3.02 Å and 7 more, which may include new bonds.", "The crystal's gap in r²SCAN is 2.82 eV, and the vacancy leaves no level deep in it, and no free electrons or holes.", "A learned potential (PET-OMat) gave DFT its first guess. It also pushed the atoms around this vacancy to look for other minima, and the lowest that it reached in that way led DFT to the same energy as another starting structure. Four further starting structures for DFT had a new bond between two of the vacancy's anions. Those gave no clearly lower form. The potential also relaxed nearby atoms of other elements into the empty site. Only its lowest result was a further starting structure for DFT, with one Sb moved in from 3.4 Å away. That led to the lowest form. No run began with a new bond between the anions around the site that the Sb left, which might lower the form with the moved Sb. A form with the site still empty could persist behind a barrier, which wasn't calculated. Such a search can miss a still lower form. Also relaxed: the same site from its first guess, 2.31 eV higher (its largest move is O's 0.51 Å and its shortest new contact is O–Sb at 2.26 Å); the same site from a starting structure with bonded anions, 3.50 eV higher (its largest move is O's 1.08 Å and its shortest new contact is O–O at 1.47 Å). Part of that comparison is only on the relaxation's coarser k-points."]}, "run_times": {"this_property": ["The learned potential PET-OMat, relaxations of a supercell with a vacancy (83 atoms, 1 defect position): 93 s on 16 vCPUs (AMD EPYC).", "r²SCAN relaxation in a fixed cell, 16 runs (83 atoms, 9 k-points): from 36 s (6 steps) to 5.8 min (spin-polarised, 15 steps) on 16 vCPUs, summing to 34 min.", "r²SCAN single point, 23 runs (83 atoms, spin-polarised): from 41 s to 2.7 min (both of those: 9 k-points) on 16 vCPUs (AMD EPYC), summing to 25 min.", "r²SCAN single point, 2 runs (28 atoms): 16 s (27 k-points) and 23 s (48 k-points) on 4 vCPUs (AMD EPYC).", "r²SCAN relaxation in a fixed cell, 2 runs (9 k-points): 78 s (84 atoms, 8 steps) and 2.9 min (83 atoms, 7 steps) on 16 vCPUs (Intel Xeon).", "r²SCAN single point, 6 runs (83 atoms): from 2.6 min (9 k-points) to 11 min (9 k-points, spin-polarised) on 4 vCPUs (Intel Xeon), summing to 34 min.", "Together these used 20 vCPU-hours.", "Its runs, timed or not, include those on the perfect crystal, but not any shared ones behind its element's energy.", "Besides those, the learned potential PET-OMat, relaxations with an atom of another element moved into the empty site: 9 min on 16 vCPUs (AMD EPYC), for 64 vacancies at once."]}}